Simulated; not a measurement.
{"formula": "MoAl4", "space_group": "Cm", "property": "plasma frequency and Fermi velocity", "method": {"name": "r²SCAN", "program": "The DFT code and BoltzTraP2 26.3.1", "known_error": "In our tests on 28 metals, its plasma frequencies missed the measured ones by 13% in the median and were mostly too high, most of all in the magnets Fe and FeSn, at 1.7 and 2.6 times the measured."}, "notes": ["BoltzTraP2 interpolated the bands from 318 irreducible k-points. The sums over the Fermi surface are at 300 K, without spin–orbit coupling. The plasma frequency is Drude's, unscreened. All electrons are taken to have one mean free path λ, which isn't calculated. Correlations that make electrons heavier are left out."], "structure": {"cell": {"a": 5.239, "b": 17.703, "c": 5.194, "beta": 99.67}, "sites": [["Mo", "2a", 0, 0, 0], ["Mo", "4b", 0.1579, 0.3629, 0.6616], ["Al", "2a", 0.4883, 0, 0.8419], ["Al", "2a", 0.8433, 0, 0.4811], ["Al", "4b", 0.171, 0.1176, 0.7743], ["Al", "4b", 0.2924, 0.2336, 0.4127], ["Al", "4b", 0.3147, 0.3755, 0.1841], ["Al", "4b", 0.3353, 0.0768, 0.302], ["Al", "4b", 0.4655, 0.2492, 0.9204]], "relaxed_in": "r²SCAN", "starting_structure": "a calculated one from the Materials Project"}, "values": {"plasma_frequency_eV": 2.04, "rms_fermi_velocity_1e5_m_per_s": 2.56, "resistivity_times_mean_free_path_1e-16_ohm_m2": 35.9, "lowest_plasma_frequency_eV": 1.17, "highest_plasma_frequency_eV": 2.77, "resistivity_times_mean_free_path_along_best_axis_1e-16_ohm_m2": 22.3, "resistivity_times_mean_free_path_along_worst_axis_1e-16_ohm_m2": 71.3}, "ground_state": {"method": "r²SCAN", "program": "dft", "energy_above_hull_meV_per_atom": 44, "magnetic_order": "none"}, "notes_on_the_results": {"notes": ["The plasma frequency is 2.77 eV at 38° from c, 1.85 at 38° from the normal to the bc plane and 1.17 along b, with a root mean square of 2.04.", "The resistivity times λ is 22.3 × 10⁻¹⁶ Ω m² at 32° from c, 40.7 at 32° from the normal to the bc plane and 71.3 along b, with a harmonic mean of 35.9."]}, "run_times": {"this_property": ["r²SCAN single point with band energies, 3 runs (15 atoms, 224 k-points): from 9 s (bands at 106 k-points) to 30 s (bands at 320 k-points) on 16 vCPUs (AMD EPYC), summing to 63 s.", "BoltzTraP2, band interpolation and Boltzmann transport, 2 runs (15 atoms, 5 bands): 3 s (106 irreducible k-points) and 4 s (318 irreducible k-points) on 4 vCPUs (AMD EPYC).", "Together these used 17 vCPU-minutes."]}}